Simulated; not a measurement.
{"formula": "K10O3Br4", "space_group": "I4/mmm", "property": "electric field gradients and quadrupole couplings", "method": {"name": "r²SCAN+rVV10", "program": "dft", "known_error": "In our tests on 74 crystals, 83 quadrupole couplings of various elements lay typically 10% from the measured ones, and within 25% four times in five, though small ones can be far off."}, "notes": ["The gradients are for atoms at rest. Vzz is the tensor's principal value of largest size. A coupling is the size of eQVzz/h, for the isotope's tabulated quadrupole moment Q (Stone, IAEA, INDC(NDS)-0833, 2021). A site's number counts its element's sites in the structure's order.", "The remaining notes are on the crystal's structure and ground state.", "The gap in r²SCAN+rVV10 is typically 20 to 30% too narrow, by our tests."], "values": {"sites": {"K1": {"Vzz_1e21_V_per_m2": -9.79, "asymmetry": 0.01, "isotope": "39K", "quadrupole_coupling_size_MHz": 14.3, "highest_NQR_line_MHz": 7.14}, "K2": {"Vzz_1e21_V_per_m2": -9.44, "asymmetry": 0.0, "isotope": "39K", "quadrupole_coupling_size_MHz": 13.8, "highest_NQR_line_MHz": 6.88}, "K3": {"Vzz_1e21_V_per_m2": -5.4, "asymmetry": 0.0, "isotope": "39K", "quadrupole_coupling_size_MHz": 7.87, "highest_NQR_line_MHz": 3.93}, "K4": {"Vzz_1e21_V_per_m2": -9.46, "asymmetry": 0.05, "isotope": "39K", "quadrupole_coupling_size_MHz": 13.8, "highest_NQR_line_MHz": 6.9}, "O1": {"Vzz_1e21_V_per_m2": 0.27, "asymmetry": 0.0, "isotope": "17O", "quadrupole_coupling_size_MHz": 0.168, "highest_NQR_line_MHz": 0.05}, "O2": {"Vzz_1e21_V_per_m2": 0.5, "asymmetry": 0.0, "isotope": "17O", "quadrupole_coupling_size_MHz": 0.311, "highest_NQR_line_MHz": 0.093}, "Br1": {"Vzz_1e21_V_per_m2": -1.48, "asymmetry": 0.0, "Vzz_axis": "along c (towards a neighbouring K)", "isotope": "79Br", "quadrupole_coupling_size_MHz": 11.1, "highest_NQR_line_MHz": 5.53}, "Br2": {"Vzz_1e21_V_per_m2": -0.72, "asymmetry": 0.0, "Vzz_axis": "along c", "isotope": "79Br", "quadrupole_coupling_size_MHz": 5.4, "highest_NQR_line_MHz": 2.7}}}, "structure": {"cell": {"a": 5.132, "c": 36.849}, "sites": [["K", "4c", 0, 0.5, 0], ["K", "4e", 0, 0, 0.07], ["K", "4e", 0, 0, 0.2087], ["K", "8g", 0, 0.5, 0.1387], ["O", "2a", 0, 0, 0], ["O", "4e", 0, 0, 0.1405], ["Br", "4e", 0, 0, 0.2982], ["Br", "4e", 0, 0, 0.4311]], "relaxed_in": "r²SCAN+rVV10", "starting_structure": "a calculated one from the Alexandria database"}, "ground_state": {"method": "r²SCAN+rVV10", "program": "dft", "energy_above_hull_meV_per_atom": 1, "magnetic_order": "none"}, "notes_on_the_results": {"notes": ["By Löwdin's projections, Br1's p orbital along the axis of Vzz holds 1.92 electrons, and the two across it 1.92 each on average; Br2's p orbital along the axis of Vzz holds 1.91 electrons, and the two across it 1.91 each on average. These counts move charge from anions to cations, so they compare only between sites with like neighbours, and to about 0.03 electron. In our tests an imbalance of under 0.2 electron followed the gradient poorly."]}, "run_times": {"this_property": ["r²SCAN+rVV10 single point with electric field gradients (17 atoms, 81 k-points): 46 s on 4 vCPUs (Intel Xeon).", "r²SCAN+rVV10 single point (17 atoms, 81 k-points): 55 s on 4 vCPUs (Intel Xeon).", "Together these used 6.7 vCPU-minutes."]}}